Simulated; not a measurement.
{"formula": "TlCaVF6", "space_group": "Imma", "property": "relaxed structure and formation energy", "method": {"name": "r²SCAN+U (U = 1 eV on V)", "program": "our DFT code", "known_error": "On oxides and halides with a U in our tests, it missed measured formation enthalpies by 0.03 eV per atom and volumes by 1% on average. Its competing phases and elements may have used any of our builds. Put on one zero, their energies agreed within 0.13 meV per atom in nine of ten, but about one magnetic run in fifty ended in another state."}, "notes": ["A learned potential took the relaxation's first steps, and DFT finished it. No distortion of lower symmetry was looked for, except any that an order of spins or orbitals brings, so the crystal may be unstable against one.", "The values with spin–orbit coupling rest on a further run, with no atom moved and the spins started along c. All the others leave it out. In our tests on six compounds, our DFT code and VASP differed by 0.01 eV per atom on average in the coupling's effect on the formation energy.", "The hull is built from a list of measured and predicted phases of these elements, in the same method. Most of those were relaxed by a learned potential and then loosely by DFT, which in a few left the potential's cell as it was.", "The energies of the metals with a U, and of O₂, F₂ and Cl₂, each have a shift that is fitted to measured formation enthalpies.", "In our tests on fluorides of Cr and Co, the method favoured the metal's higher valence by about 0.2 eV per metal atom, which bears on the energy above the hull.", "A label such as F1 counts that element's sites, in the structure's order.", "The formation energy is relative to hcp Tl, fcc Ca, V's fitted energy and F₂'s fitted energy.", "Our list of phases has no other structure of this formula, so none was compared.", "In our tests on five chlorides and bromides, the gap in r²SCAN with a U was up to 1.5 eV too narrow. We have tested no fluoride, whose gap may be several eV too narrow.", "r²SCAN+U can choose the wrong magnetic order, or give one to a crystal that really has none."], "caution": "Some of these results are doubtful; see the notes after them.", "values": {"formation_energy_eV_per_atom": -3.264, "energy_above_hull_meV_per_atom": 41, "band_gap_eV": 1.87, "gap_is_direct": false, "least_direct_gap_eV": 1.93, "density_g_per_cm3": 4.85, "volume_Å3_per_atom": 15.59, "magnetic_order": "ferromagnetic", "kind_of_order_is_decided_in_this_method": false, "net_moment_μB_per_formula_unit": 2.0, "formation_energy_with_spin_orbit_eV_per_atom": -3.241, "band_gap_with_spin_orbit_eV": 1.86, "dimensions_of_bonding": 3, "is_polar": false, "nearest_neighbours_Å": {"V–F": 1.91, "Ca–F": 2.2, "Tl–F": 2.83}, "neighbours": {"Tl": "9 F (1 at 2.83, 4 at 2.91 and 4 at 3.10 Å) [2 more F at 3.70 Å]", "Ca": "8 F (2 at 2.20, 4 at 2.44 and 2 at 2.60 Å)", "V": "6 F (4 at 1.91 and 2 at 1.99 Å) [VF₆ octahedron, angles 81 to 99°]", "F1": "2 Ca at 2.20 Å (117° apart) and 1 Tl at 2.83 Å", "F2": "2 V at 1.99 Å (137° apart) and 2 Ca at 2.60 Å", "F3": "1 V at 1.91 Å, 1 Ca at 2.44 Å and 2 Tl at 2.91 and 3.10 Å"}, "shortest_distances_of_other_pairs_Å": {"Ca–V": 3.65, "V–V": 3.7, "Ca–Ca": 3.76}, "lowest_mixture_of_other_formulas": [{"formula": "TlVF4", "space_group": "C2/c", "share_of_atoms": 0.667, "formation_energy_eV_per_atom": -2.828, "structure_is_by_analogy": true}, {"formula": "CaF2", "space_group": "Fm-3m", "share_of_atoms": 0.333, "formation_energy_eV_per_atom": -4.259, "structure_is_from": "the Materials Project"}], "energy_above_that_mixture_meV_per_atom": 41}, "structure": {"cell": {"a": 7.518, "b": 7.401, "c": 10.087}, "sites": [["Tl", "4e", 0, 0.25, 0.6446], ["Ca", "4c", 0.25, 0.25, 0.25], ["V", "4a", 0, 0, 0], ["F", "4e", 0, 0.25, 0.3642], ["F", "4e", 0, 0.25, 1.0724], ["F", "16j", 0.1801, -0.0282, 0.1314]], "relaxed_in": "r²SCAN+U (U = 1 eV on V)", "before_relaxation": {"source": "a calculated one from the Alexandria database", "space_group": "Imma", "cell": {"a": 7.793, "b": 7.847, "c": 10.905}, "sites": [["Tl", "4e", 0, 0.25, 0.5953], ["Ca", "4c", 0.25, 0.25, 0.25], ["V", "4a", 0, 0, 0], ["F", "4e", 0, 0.25, 0.3564], ["F", "4e", 0, 0.25, 0.9628], ["F", "16j", 0.1791, 0.0315, 0.1236]]}}, "notes_on_the_results": {"notes": ["Another state ties with parallel spins, which are shown by convention.", "The lowest orders that were compared lie within 1 meV per magnetic atom of each other, so in this method the crystal would order only below about 10 K, if at all, unless other pairs of spins couple more strongly.", "The crystal's relaxation moved far from the starting structure.", "Through its 9 F, Tl shares faces with 2 Tl, edges with 4 Ca and 2 V, and corners with 2 Ca and 4 V. Through its 8 F, Ca shares edges with 4 Tl, 2 Ca and 4 V, and corners with 2 Tl. Through its 6 F, V shares edges with 2 Tl and 4 Ca, and corners with 4 Tl and 2 V (V–F–V 137°).", "The magnetic order is undecided, since the lowest states are too close to rank with confidence.", "The gap depends on the order: in r²SCAN+U and on the same k-points, another state, with opposed spins and no net moment, has a gap that is 0.07 eV wider.", "Occupations of the d shells' natural orbitals, out of 1 for each spin, with U = 1 eV on V: V, majority 0.99 × 2, 0.24, 0.17, 0.13 and minority 0.20, 0.16, 0.10, 0.07 × 2.", "The electrons with a U may settle in several states, and this is the lowest that a search found in this cell.", "The band gap is indirect, from the zone-boundary point k = (0, 0, 1) to Γ. Both edges of the gap belong to the majority spin. The least direct gap within one spin lies at the zone-boundary point k = (0.5, 0, 0.5). Here k is in the reciprocal axes of the conventional cell."]}, "run_times": {"relaxation_and_ground_state": ["The learned potential PET-OMat, first guess at the structure, which DFT may not use (18 atoms): 9 s on 4 vCPUs (Intel Xeon).", "Our DFT code, r²SCAN+U single point, 10 runs (18 atoms): from 13 s (45 k-points, light settings) to 50 s (4×4×4 k-mesh, spin-polarised, light settings) on 4 vCPUs (Intel Xeon), summing to 5.3 min.", "Our DFT code, r²SCAN+U single point, 12 runs (spin-polarised, light settings): from 17 s (36 atoms, 24 k-points) to 60 s (72 atoms, 12 k-points) on 16 vCPUs (Intel Xeon), summing to 6.2 min.", "Our DFT code, r²SCAN+U search for the lowest filling of the orbitals, 2 runs (18 atoms, 2×2×2 k-mesh, spin-polarised, light settings): 24 s to 6.8 min each on 4 vCPUs (Intel Xeon).", "Our DFT code, r²SCAN+U relaxation, 5 runs (spin-polarised): from 13 s (18 atoms, 45 k-points, 2 steps) to 47 s (18 atoms, 3×3×3 k-mesh, 18 steps) on 16 vCPUs (Intel Xeon), summing to 2.4 min.", "Our DFT code, r²SCAN+U single point with band energies, 2 runs (18 atoms, 144 k-points, spin-polarised): 13 s (bands at 37 k-points) and 32 s (bands at 54 k-points) on 16 vCPUs (Intel Xeon).", "Our DFT code, r²SCAN+U single point with band energies (18 atoms, 3×3×3 k-mesh, bands at 12 k-points, spin-polarised): 26 s on 4 vCPUs (Intel Xeon).", "Our DFT code, r²SCAN+U+SOC single point with band energies (18 atoms, 3×3×3 k-mesh, bands at 12 k-points): 30 s on 16 vCPUs (Intel Xeon).", "Together these used 3.5 vCPU-hours."]}}